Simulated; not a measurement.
{"formula": "HfNbIr2", "space_group": "P4/mmm", "property": "electric field gradients and quadrupole couplings", "method": {"name": "r²SCAN", "program": "dft", "known_error": "These runs use's own PAW data, which differ from the ground state's."}, "notes": ["The gradients are for atoms at rest. Vzz is the tensor's principal value of largest size. A coupling is the size of eQVzz/h, for the isotope's tabulated quadrupole moment Q (Stone, IAEA, INDC(NDS)-0833, 2021).", "Spin–orbit coupling is left out, which can move the gradients at and beside Hf and Ir. In our tests it moved some heavy elements' by next to nothing, and Bi's in Bi₂Se₃ by over half."], "caution": "Some of these results are doubtful; see the notes after them.", "values": {"sites": {"Hf": {"Vzz_1e21_V_per_m2": -6.38, "asymmetry": 0.0, "isotope": "177Hf", "quadrupole_coupling_size_MHz": 520, "highest_NQR_line_MHz": 111}, "Nb": {"Vzz_1e21_V_per_m2": 0.74, "asymmetry": 0.0, "isotope": "93Nb", "quadrupole_coupling_size_MHz": 5.69, "highest_NQR_line_MHz": 0.949}, "Ir": {"Vzz_1e21_V_per_m2": 1.88, "asymmetry": 0.0, "Vzz_axis": "along c", "isotope": "191Ir", "quadrupole_coupling_size_MHz": 37.2, "highest_NQR_line_MHz": 18.6}}}, "structure": {"cell": {"a": 2.972, "c": 7.492}, "sites": [["Hf", "1a", 0, 0, 0], ["Nb", "1b", 0, 0, 0.5], ["Ir", "2h", 0.5, 0.5, 0.2498]], "relaxed_in": "r²SCAN", "starting_structure": "a calculated one from the Alexandria database"}, "ground_state": {"method": "r²SCAN", "program": "dft", "energy_above_hull_meV_per_atom": 94, "magnetic_order": "none"}, "notes_on_the_results": {"notes": ["By Löwdin's projections in the DFT code, Ir's d orbitals hold 7.94 electrons, and dxy + dx²−y² − (dxz + dyz)/2 − dz² is −0.05, with z along the axis of Vzz. These counts move charge from anions to cations, so they compare only between sites with like neighbours, and to about 0.03 electron. A positive imbalance makes Vzz more positive, but uneven p orbitals, which aren't counted, often outweigh it.", "The gradient at Ir is less sure than the known error says.", "At Hf and Nb, a coarser mesh of k-points may change the gradient by up to a quarter, or by 0.04 × 10²¹ V/m² where it is small."]}, "run_times": {"this_property": ["r²SCAN single point with electric field gradients (4 atoms, 15,680 k-points): 3.0 min on 4 vCPUs (Intel Xeon).", "r²SCAN single point with electric field gradients on a coarser k-mesh as a check (4 atoms, 6,174 k-points): 61 s on 4 vCPUs (Intel Xeon).", "r²SCAN single point (4 atoms, 3,072 k-points): 28 s on 4 vCPUs (Intel Xeon).", "Together these used 18 vCPU-minutes."]}}